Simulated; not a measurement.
{"formula": "CuAu2Zn6", "space_group": "Immm", "property": "relaxed structure and formation energy", "method": {"name": "r²SCAN", "program": "dft", "known_error": "On alloys and other crystals with few anions or none in our tests, it missed measured formation enthalpies by 0.05 eV per atom and volumes by 1.5% on average. Its competing phases and elements may have used any of our builds. Put on one zero, their energies agreed within 0.13 meV per atom in nine of ten, but about one magnetic run in fifty ended in another state."}, "notes": ["The values with spin–orbit coupling rest on a further run, with no atom moved. All the others leave it out.", "The hull is built from a list of measured and predicted phases of these elements, in the same method. Most of those were relaxed by a learned potential and then loosely by DFT, which in a few left the potential's cell as it was.", "In our tests the cohesive energies of 22 transition metals missed by 0.4 eV per atom on average, and a compound carries its elements' errors in proportion.", "The states at the Fermi level are averaged over about 0.1 eV.", "A label such as Zn1 counts that element's sites, in the structure's order.", "The formation energy is relative to fcc Cu, fcc Au and hcp Zn.", "Our list of phases has no other structure of this formula, so none was compared."], "structure": {"cell": {"a": 3.068, "b": 7.087, "c": 13.05}, "sites": [["Cu", "2a", 0, 0, 0], ["Au", "4i", 0, 0, 0.3344], ["Zn", "4h", 0, 0.2123, 0.5], ["Zn", "8l", 0, 0.189, 0.1619]], "relaxed_in": "r²SCAN", "before_relaxation": {"source": "a calculated one from the Alexandria database", "space_group": "C2/m", "cell": {"a": 13.386, "b": 7.246, "c": 3.128, "beta": 101.06}, "sites": [["Cu", "2a", 0, 0, 0], ["Au", "4i", 0.3349, 0, 0.3429], ["Zn", "4h", 0, 0.2889, 0.5], ["Zn", "8j", 0.1623, 0.1884, 0.1522]]}}, "values": {"formation_energy_eV_per_atom": -0.108, "energy_above_hull_meV_per_atom": 66, "cohesive_energy_eV_per_atom": 2.28, "band_gap_eV": 0.0, "states_at_fermi_level_per_eV_per_atom": 0.29, "unenhanced_sommerfeld_coefficient_mJ_per_K2_per_mol_of_atoms": 0.68, "density_g_per_cm3": 9.95, "volume_Å3_per_atom": 15.76, "magnetic_order": "none", "formation_energy_with_spin_orbit_eV_per_atom": -0.116, "band_gap_with_spin_orbit_eV": 0.0, "states_at_fermi_level_with_spin_orbit_per_eV_per_atom": 0.29, "dimensions_of_bonding": 3, "is_polar": false, "nearest_neighbours_Å": {"Cu–Zn": 2.5, "Au–Zn": 2.62}, "neighbours": {"Cu": "8 Zn (4 at 2.50 and 4 at 2.55 Å) and 2 Cu at 3.07 Å", "Au": "8 Zn (2 at 2.62, 2 at 2.63 and 4 at 2.69 Å) and 2 Au at 3.07 Å", "Zn1": "2 Cu at 2.55 Å, 2 Au at 2.63 Å and 7 Zn (4 at 2.70, 1 at 3.01 and 2 at 3.07 Å)", "Zn2": "1 Cu at 2.50 Å, 3 Au (1 at 2.62 and 2 at 2.69 Å) and 7 Zn at 2.68 to 3.07 Å"}, "lowest_mixture_of_other_formulas": [{"formula": "AuZn3", "space_group": "Pm-3n", "share_of_atoms": 0.415, "formation_energy_eV_per_atom": -0.18, "structure_is_from": "the Materials Project"}, {"formula": "Au2Zn3", "space_group": "Cmcm", "share_of_atoms": 0.296, "formation_energy_eV_per_atom": -0.211, "structure_is_from": "Alexandria"}, {"formula": "Cu5Zn8", "space_group": "I-43m", "share_of_atoms": 0.289, "formation_energy_eV_per_atom": -0.126, "structure_is_from": "the Materials Project"}], "energy_above_that_mixture_meV_per_atom": 66}, "notes_on_the_results": {"notes": ["DFT reaches this structure both by itself and after a learned potential has taken the relaxation's first steps. No distortion of lower symmetry was looked for, except any that an order of spins or orbitals brings, so the crystal may be unstable against one.", "The crystal's relaxation began in space group C2/m with 9 atoms in the primitive cell, and ended within 0.03 Å of the higher symmetry of space group Immm.", "No lower state came from starting with parallel spins."]}, "run_times": {"relaxation_and_ground_state": ["The learned potential PET-MAD, first guess at the structure, which DFT may not use (9 atoms): 11 s on 4 vCPUs (AMD EPYC).", "r²SCAN single point, 5 runs (9 atoms): from 10 s (225 k-points, light settings) to 27 s (225 k-points, spin-polarised, light settings) on 4 vCPUs, summing to 74 s.", "r²SCAN relaxation, 3 runs (9 atoms): from 14 s (270 k-points, 7 steps) to 21 s (320 k-points, 10 steps) on 16 vCPUs (AMD EPYC), summing to 52 s.", "r²SCAN relaxation (9 atoms, 96 k-points, 7 steps): 20 s on 4 vCPUs (AMD EPYC).", "r²SCAN single point with band energies (9 atoms, 320 k-points, bands at 418 k-points): 14 s on 16 vCPUs (AMD EPYC).", "r²SCAN single point with density of states (9 atoms, 144 k-points, 1,152-point k-mesh for the density of states): 10 s on 16 vCPUs (Intel Xeon).", "r²SCAN+SOC single point with density of states (9 atoms, 144 k-points, 1,152-point k-mesh for the density of states): 34 s on 16 vCPUs (AMD EPYC).", "Together these used 36 vCPU-minutes."]}}